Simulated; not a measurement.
{"formula": "MgZnTe2", "space_group": "I-42d", "property": "shifts of the vibrations at Γ with pressure", "method": {"name": "harmonic modes at Γ, from force constants by displacements in r²SCAN+rVV10, in cells with 2% less and more volume, with the shape and atoms relaxed", "program": "The DFT code, with our own scripts for the modes and their slopes", "known_error": "In our tests on 14 insulators without moments, half of 62 measured slopes, all under 10 cm⁻¹ per GPa, were met within 0.4, and nine in ten within 1.1."}, "notes": ["A Grüneisen parameter is −d ln ν/d ln V, and a slope is that times the frequency over the bulk modulus, both at zero pressure and 0 K.", "In our tests, two codes' Grüneisen parameters differed by up to 0.15 for lines above 170 cm⁻¹, and mostly by up to 0.4 for those from 90 to 150, and none under 90 was compared. For a line near 90 cm⁻¹ that pressure softens fast, they were −5.9 and −4.4.", "Polar modes are taken at their transverse frequencies.", "The values leave out spin–orbit coupling.", "The remaining notes are on the crystal's structure and ground state.", "The gap in r²SCAN+rVV10 is typically 20 to 30% too narrow, by our tests.", "With spin–orbit coupling a gap in r²SCAN+rVV10 is usually too narrow, so it needn't be nearer the real one than the gap without."], "structure": {"cell": {"a": 6.289, "c": 12.42}, "sites": [["Mg", "4a", 0, 0, 0], ["Zn", "4b", 0, 0, 0.5], ["Te", "8d", 0.2686, 0.25, 0.125]], "relaxed_in": "r²SCAN+rVV10", "starting_structure": "a calculated one from the Alexandria database"}, "values": {"highest_mode_slope_cm-1_per_GPa": 7.7, "highest_mode_gruneisen_parameter": 1.31, "least_gruneisen_parameter_of_modes_from_50_cm-1": -2.0, "modes": [{"frequency_cm-1": 55, "symmetry": "E", "allowed_in": "Raman and infrared", "gruneisen_parameter": -2.0, "slope_cm-1_per_GPa": -2.5, "kinetic_energy_and_motion": "Te 68%, Zn 23%"}, {"frequency_cm-1": 70, "symmetry": "B2", "allowed_in": "Raman and infrared", "gruneisen_parameter": -0.7, "slope_cm-1_per_GPa": -1.1, "kinetic_energy_and_motion": "Te 64%, Zn 25%"}, {"frequency_cm-1": 72, "symmetry": "B1", "allowed_in": "Raman", "gruneisen_parameter": -0.6, "slope_cm-1_per_GPa": -1.0, "kinetic_energy_and_motion": "Te 61%, Zn 28%"}, {"frequency_cm-1": 74, "symmetry": "E", "allowed_in": "Raman and infrared", "gruneisen_parameter": -0.7, "slope_cm-1_per_GPa": -1.2, "kinetic_energy_and_motion": "Te 71%, Zn 23%"}, {"frequency_cm-1": 121, "symmetry": "A2", "allowed_in": "neither Raman nor infrared", "gruneisen_parameter": 1.2, "slope_cm-1_per_GPa": 3.3, "kinetic_energy_and_motion": "Te 100%"}, {"frequency_cm-1": 124, "symmetry": "A1", "allowed_in": "Raman", "gruneisen_parameter": 1.3, "slope_cm-1_per_GPa": 3.6, "kinetic_energy_and_motion": "Te 100%"}, {"frequency_cm-1": 135, "symmetry": "A2", "allowed_in": "neither Raman nor infrared", "gruneisen_parameter": 1.3, "slope_cm-1_per_GPa": 4.0, "kinetic_energy_and_motion": "Te 100%"}, {"frequency_cm-1": 167, "symmetry": "E", "allowed_in": "Raman and infrared", "gruneisen_parameter": 1.6, "slope_cm-1_per_GPa": 6.0, "kinetic_energy_and_motion": "Zn 75%, Te 24%; stretches Zn–Te"}, {"frequency_cm-1": 170, "symmetry": "E", "allowed_in": "Raman and infrared", "gruneisen_parameter": 2.04, "slope_cm-1_per_GPa": 7.8, "kinetic_energy_and_motion": "Zn 59%, Te 41%; stretches Zn–Te"}, {"frequency_cm-1": 175, "symmetry": "B2", "allowed_in": "Raman and infrared", "gruneisen_parameter": 1.92, "slope_cm-1_per_GPa": 7.5, "kinetic_energy_and_motion": "Zn 56%, Te 44%; stretches Zn–Te"}, {"frequency_cm-1": 176, "symmetry": "B1", "allowed_in": "Raman", "gruneisen_parameter": 1.71, "slope_cm-1_per_GPa": 6.7, "kinetic_energy_and_motion": "Zn 68%, Te 32%; stretches Zn–Te"}, {"frequency_cm-1": 242, "symmetry": "B2", "allowed_in": "Raman and infrared", "gruneisen_parameter": 1.64, "slope_cm-1_per_GPa": 8.8, "kinetic_energy_and_motion": "Mg 82%, Te 18%; stretches Mg–Te"}, {"frequency_cm-1": 249, "symmetry": "E", "allowed_in": "Raman and infrared", "gruneisen_parameter": 1.79, "slope_cm-1_per_GPa": 10.0, "kinetic_energy_and_motion": "Mg 86%; stretches Mg–Te"}, {"frequency_cm-1": 256, "symmetry": "E", "allowed_in": "Raman and infrared", "gruneisen_parameter": 1.5, "slope_cm-1_per_GPa": 8.5, "kinetic_energy_and_motion": "Mg 91%; stretches Mg–Te"}, {"frequency_cm-1": 263, "symmetry": "B1", "allowed_in": "Raman", "gruneisen_parameter": 1.31, "slope_cm-1_per_GPa": 7.7, "kinetic_energy_and_motion": "Mg 89%; stretches Mg–Te"}], "bulk_modulus_GPa": 45, "percent_change_of_axes_for_1_percent_of_volume": {"a": 0.32, "c": 0.35}}, "ground_state": {"method": "r²SCAN+rVV10", "program": "dft", "energy_above_hull_meV_per_atom": 16, "magnetic_order": "none"}, "notes_on_the_results": {"notes": ["A separate calculation of its harmonic spectrum, by frozen waves, found no imaginary mode at its own wavevectors."]}, "run_times": {"this_property": ["r²SCAN+rVV10 relaxation in a fixed cell, 5 runs (8 atoms, 147 k-points): from 5 s (1 step) to 8 s (2 steps) on 16 vCPUs, summing to 34 s.", "r²SCAN+rVV10 finite-difference Γ-point phonons with their ground state, 3 runs (8 atoms, 75 k-points): 37 to 46 s each on 16 vCPUs (AMD EPYC), summing to 2.0 min.", "Together these used 42 vCPU-minutes."]}}